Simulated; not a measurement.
{"formula": "Mn3Si2Se6", "space_group": "P-31c", "property": "magnetic ordering temperature, exchange couplings and magnons", "method": {"name": "r²SCAN linear response, with a classical Monte Carlo", "program": "The DFT code and UppASD 6.0.2"}, "notes": ["These values belong to the calculated collinear order, which may well not be the real one, and another order would have others.", "The spins are turned slightly, with all the electrons free to relax, and the energy is mapped on E = −Σ J e·e over pairs of unit vectors, so a positive J favours parallel spins.", "The model leaves out anisotropy, which can hold a collinear order against a small gain.", "The Curie–Weiss temperature is much rougher than an ordering temperature, and can have the wrong sign where couplings compete.", "A coupling's neighbours are the number of such pairs that an atom of its first site has, on average.", "With the same couplings, quantum spins S would have mean-field and Curie–Weiss temperatures (S + 1)/S times as large as these classical ones.", "An element's sites are numbered as they come in the structure.", "The remaining notes are on the crystal's structure and ground state.", "r²SCAN can choose the wrong magnetic order, or give one to a crystal that really has none."], "caution": "Some of these results are doubtful; see the notes after them.", "values": {"curie_temperature_K": null, "mean_field_temperature_K": null, "curie_weiss_temperature_K": -255, "model_keeps_the_order": false, "magnon_bandwidth_meV": null, "mean_spins_with_what_they_induce_μB": {"Mn1": 4.88, "Mn2": 4.94}, "chief_couplings": [{"pair": "Mn1–Mn2", "distance_Å": 3.43, "neighbours": 2, "spins": "opposed", "J_meV": -12.7}, {"pair": "Mn1–Mn2", "distance_Å": 5.02, "neighbours": 6, "spins": "opposed", "J_meV": -7.8}, {"pair": "Mn1–Mn2", "distance_Å": 8.21, "neighbours": 6, "spins": "opposed", "J_meV": -0.41}, {"pair": "Mn2–Mn2", "distance_Å": 3.75, "neighbours": 3, "spins": "parallel", "J_meV": -3.9}, {"pair": "Mn2–Mn2", "distance_Å": 6.5, "neighbours": 6, "spins": "parallel", "J_meV": -0.29}, {"pair": "Mn2–Mn2", "distance_Å": 7.51, "neighbours": 3, "spins": "parallel", "J_meV": -1.8}]}, "structure": {"cell": {"a": 6.501, "c": 13.514}, "sites": [["Mn", "2c", "1/3", "2/3", 0.25], ["Mn", "4f", "1/3", "2/3", -0.0037], ["Si", "4e", 0, 0, 0.0849], ["Se", "12i", -0.0038, 0.3385, 0.6265]], "relaxed_in": "r²SCAN", "starting_structure": "a calculated one from the Materials Project"}, "ground_state": {"method": "r²SCAN", "program": "dft", "energy_above_hull_meV_per_atom": 9, "magnetic_order": "ferrimagnetic"}, "notes_on_the_results": {"notes": ["In this calculation it is an insulator.", "All of one atom's couplings add up to: Mn1 +69.3, Mn2 +14.1 meV. In such a sum each counts as positive where it favours this order. The model fades them out between 7 and 14 Å, and each sum is of the faded ones, though the chief couplings are given whole. In the model, parallel spins lie 49 meV per spin above this order, with the structure held.", "Cooled in UppASD, the model ends in a spiral or canted state, 0.33 meV per spin below this order. That gain is 2.0% of the cooled state's energy. In that state the Mn1–Mn2 pairs at 3.43 Å that are opposed in this order have a mean cosine of −0.66, and the Mn2–Mn2 pairs at 3.75 Å that are parallel in this order have a mean cosine of +0.38.", "In a classical Monte Carlo (UppASD) the cooled state orders at 75 K, against 152 K in mean field. Since that state isn't the collinear order that was calculated, neither of its temperatures is given as a value. Couplings from small turns may not hold so far from the calculated order, so they suggest only that turning some spins would lower it. In a ferrimagnet the Curie–Weiss temperature describes only the susceptibility far above the transition, and says little about the transition itself.", "The response is on a k-mesh of 48 points, with a smearing of 0.05 eV.", "For Cr, Mn, Fe and Ni, r²SCAN's couplings are usually too strong (judging by Alaei et al., arXiv:2504.15764). Classical spins order too low, which partly hides that in the temperature.", "The remaining notes are on the crystal's structure and ground state.", "In rougher runs, whose k-points may differ, another magnetic order lies only 0.3 meV per Mn below the one that is given, and has a gap in r²SCAN that is about 0.5 eV wider.", "Without a U, the gap in r²SCAN of a compound with moments on an open d shell can be several times too narrow."]}, "run_times": {"this_property": ["r²SCAN single point (22 atoms, 32 k-points, spin-polarised, light settings): 27 s on 4 vCPUs (Intel Xeon).", "r²SCAN single point with exchange couplings (22 atoms, 48 k-points, spin-polarised): 6.6 min on 16 vCPUs (Intel Xeon).", "UppASD, classical Heisenberg Monte Carlo temperature scan with the model's ground state (6 spins and 426 couplings per cell, supercells of some thousands of spins): 2.6 min on 2 vCPUs (AMD EPYC).", "Together these used 1.9 vCPU-hours."]}}